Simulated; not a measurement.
{"step": "cyclo[CH2CH2CH2CHCHCH]* → chd* + H*", "abbreviations": {"chd": "1,3-cyclohexadiene, C6H8"}, "face": "Rh(211)", "about": "Part of a network of reactions for the thermal atomic layer deposition of Rh on itself. The slab was cut from the crystal at rev-vdW-DF2's lattice (a = 3.811 Å), and is 8.4 Å thick, with its lowest 50% of atoms held. It has (111) terraces three atoms wide, between (100) steps. In rev-vdW-DF2's tests of this slab with Cl, CO and an adatom, a finer k-mesh than the energies' moved an energy of adsorption by up to 0.02 eV (1.3%), a wider cell (where the site was the same) by 0.006 eV (0.4%), and more held layers by 0.03 eV (1.7%), where the percentages are of those energies' mean size. The clean slab has no moment in rev-vdW-DF2, but r²SCAN+rVV10 has a magnetic state that is 2 meV an atom lower, which isn't used.", "method": "Plane-wave PAW DFT in our DFT code. rev-vdW-DF2 made the structures and vibrations, from starts that learned potentials proposed, and r²SCAN+rVV10, optB88-vdW and RPBE are single points on those structures. optB88-vdW is close kin to rev-vdW-DF2, so their agreement shows little, and RPBE has no dispersion, so it binds large fragments too weakly. A star marks what is adsorbed. Each fragment is alone in its cell on a clean face, where a film that grows is crowded and rough. Energies are electronic, with no zero-point energy unless they say so. The slab is Rh72, with its lowest 36 atoms held, in a cell of 1.07 nm² by 25 Å, with a dipole correction. Its k-mesh is 2×2 shifted for structures and 3×3 for energies, which are extrapolated from a Gaussian smearing of 0.2 eV. Each energy had a search for lower electronic states. rev-vdW-DF2's also tested for a magnet, and the other methods have spin only where it found one. Wavenumbers are with the slab held still, so by the reduced mass the stretch of a bond to one of its atoms is too low, by up to about half where that atom is much the lighter. Reactants and products are each at their lowest found, and apart, from runs that aren't among those timed here. Atoms count as bonded within 1.22 times the sum of their covalent radii plus 0.1 Å, and hollows of different stacking aren't told apart.", "search": "The learned potential PET-MAD began 18 scans and 40 guesses with the bonds half made, and refined the lowest, which it also tried at 24 other places. Another learned potential climbed from 32 copies of the lowest tops. DFT tried 4 of the lowest paths, and a lower one may exist. Moves between sites and conformers are taken to be faster than the step. One calculator jumped between all these structures, which is the likely cause of any warning on its trajectory's energy.", "known_errors": ["Against 15 barriers of small molecules on Ru, Rh, Ir and NiAl, derived from measurements (three are those of functionals that match molecular beams, one of them RPBE), the mean absolute error was 0.41 eV (46% of the mean size) in rev-vdW-DF2, 0.50 (55%) in r²SCAN+rVV10, 0.35 (39%) in optB88-vdW and 0.16 (18%) in RPBE. On average rev-vdW-DF2 put the 7 from the gas 0.56 eV (77%) too low, the 5 splittings on the surface 0.29 eV (31%) too low and the 3 recombinations 0.28 eV (22%) too high. In rev-vdW-DF2, 29 differences between them of over 0.2 eV (0.87 on average) were 58% off, and 86% had the right sign. So rev-vdW-DF2 missed our pass mark (0.2 eV and 25%, with differences under 50% off and 85% right in sign). RPBE met it. Trends between faces are barely tested. No measured case had a halogen, a precursor or a large ligand, or was on Mo or a silicide.", "A random 162 steps were searched again on PET-MAD alone, about three times as hard and from another seed. In rev-vdW-DF2 its top was over 0.1 eV lower (about 14% of a typical barrier) in 24, and that much higher in 11. Only 10 of the lower ones were converged saddles that lead to the products, and those were at most 0.5 eV lower.", "As a test of the program alone, VASP made r²SCAN+rVV10 single points on the same structures for 1099 steps of smaller fragments without spin. Its barriers differed from our DFT code's by a mean 0.004 eV (0.6% of their mean size), and by at most 0.03."], "outcome": "The top is a saddle that was converged on DFT's forces, with a negative curvature along its mode. DFT relaxations from its two sides gave the structures before and after it. Those could stop at 0.05 eV/Å, so either may be a shelf and no true minimum.", "top_above_the_reactants_eV": {"rev-vdW-DF2": 0.3, "r²SCAN+rVV10": 0.26, "optB88-vdW": 0.4, "RPBE": 0.46, "range": "0.20 eV, 56% of their mean size (0.14 eV without RPBE)"}, "reaction_energy_eV": {"rev-vdW-DF2": -0.35, "r²SCAN+rVV10": -0.42, "optB88-vdW": -0.28, "RPBE": -0.14, "range": "0.28 eV, 94% of their mean size (0.14 eV without RPBE)", "signs": "agree"}, "rates": {"about": "By transition-state theory, at kT/h over the highest in free energy of the top and the two sides, with no tunnelling, diffusion or count of equivalent paths. Where two fragments meet, a constant is per site, and is to be multiplied by both coverages. The adsorbate's atoms vibrate harmonically on a rigid slab, with imaginary modes and those under 50 cm⁻¹ raised to that, which understates the entropy of what is loosely bound.", "°C": [200, 300, 400], "forward": {"rev-vdW-DF2_zero_point_change_to_the_top_eV": -0.14, "rev-vdW-DF2_prefactor_over_the_top_at_300_°C_per_s": "3.0e+12", "log10_rate_constant_per_s": {"rev-vdW-DF2": [10.8, 11.1, 11.4], "r²SCAN+rVV10": [11.1, 11.4, 11.6], "optB88-vdW": [9.6, 10.2, 10.6], "RPBE": [9.0, 9.7, 10.2], "range": [2.1, 1.7, 1.4], "range_without_RPBE": [1.5, 1.2, 1.0]}}, "backward": {"rev-vdW-DF2_zero_point_change_to_the_top_eV": -0.01, "rev-vdW-DF2_prefactor_over_the_top_at_300_°C_per_s": "4.4e+12", "log10_rate_constant_per_s": {"rev-vdW-DF2": [5.9, 7.1, 7.9], "r²SCAN+rVV10": [5.4, 6.7, 7.6], "optB88-vdW": [5.4, 6.7, 7.6], "RPBE": [6.3, 7.4, 8.2], "range": [0.9, 0.7, 0.6], "range_without_RPBE": [0.5, 0.4, 0.3]}}}, "in_rev-vdW-DF2": {"apart": {"cyclo[CH2CH2CH2CHCHCH]*": "C to 2 Rh; C to 1 Rh (×2)", "chd*": "C to 1 Rh (×4)", "H*": "H to 2 Rh"}, "along_the_path": {"before": {"eV_against_the_top_on_the_structures_mesh": -0.09, "parting_C11–H13_Å": 1.18, "bonded": "C to 1 Rh (×4); H to 1 Rh"}, "top": {"eV_against_the_top_on_the_structures_mesh": 0.0, "parting_C11–H13_Å": 1.46, "bonded": "C to 1 Rh (×4); H to 1 Rh"}, "after": {"eV_against_the_top_on_the_structures_mesh": -0.44, "parting_C11–H13_Å": 2.41, "bonded": "C to 1 Rh (×4); H to 3 Rh"}}, "at_the_top": {"bonds_to_the_slab_Å": {"C1–Rh(s)": [2.15], "C3–Rh(s)": [2.18], "C11–Rh(s)": [2.25], "H13–Rh(s)": [1.7], "C14–Rh(s)": [2.15]}, "own_bonds_Å": {"C1–C3": 1.42, "C3–C5": 1.52, "C5–C8": 1.53, "C8–C11": 1.52, "C1–C14": 1.45, "C11–C14": 1.46}, "bader_charge_e": -0.02, "bader_charges_e": {"C1": -0.08, "C3": -0.09, "C5": 0.04, "C8": 0.06, "C11": -0.07, "C14": -0.08}, "work_function_eV": {"clean": 5.15, "with_it": 4.17}, "d_band_centre_of_the_bonded_atoms_when_clean_eV": -1.6, "largest_move_of_a_slab_atom_Å": 0.14, "wavenumbers_cm-1": "725i 57 88 110 195 225 327 353 417 455 508 557 604 716 760 807 845 871 885 916 960 977 1049 1099 1122 1127 1162 1204 1263 1299 1323 1350 1381 1385 1420 1431 1657 2696 2909 2961 2980 3002 3042 3049 3059", "structure_Å": "C1 0.00 0.00 1.99; H2 0.06 1.09 2.12; C3 -1.23 -0.69 2.18; H4 -2.09 -0.11 2.53; C5 -1.24 -2.17 2.49; H6 -1.48 -2.77 1.57; H7 -2.06 -2.40 3.19; C8 0.09 -2.67 3.06; H9 0.11 -3.77 3.08; H10 0.17 -2.33 4.12; C11 1.31 -2.12 2.35; H12 2.26 -2.38 2.84; H13 1.64 -3.07 1.30; C14 1.25 -0.73 1.90; H15 2.17 -0.15 1.86; Rh(s) -0.93 -0.26 0.06; Rh(s) 1.22 -1.93 0.11"}}, "run_times": ["a search for a fragment's poses with the learned potential PET-MAD (87 atoms): 742 s on 16 vCPUs (AMD EPYC).", "a search for a step's saddles with the learned potential PET-MAD (87 atoms): 1,113 s on 16 vCPUs (Intel Xeon).", "rev-vdW-DF2 search for a saddle and its ends in our DFT code, with the learned potential PET-MAD choosing the steps, 2 runs (87 atoms): 462 to 1,293 s each on 16 vCPUs (AMD EPYC, Intel Xeon).", "rev-vdW-DF2 relaxation of a slab in our DFT code (72 atoms): 34 s on 16 vCPUs (AMD EPYC).", "rev-vdW-DF2 single point on a slab in our DFT code, with a search for lower electronic states, 3 runs (72 to 87 atoms): 25 to 1,065 s each on 16 vCPUs (AMD EPYC, Intel Xeon).", "r²SCAN+rVV10 single point on a slab in our DFT code, with a search for lower electronic states, 2 runs (72 to 87 atoms): 122 to 264 s each on 16 vCPUs (AMD EPYC, Intel Xeon).", "optB88-vdW single point on a slab in our DFT code, with a search for lower electronic states, 2 runs (72 to 87 atoms): 38 to 107 s each on 16 vCPUs (AMD EPYC, Intel Xeon).", "RPBE single point on a slab in our DFT code, with a search for lower electronic states, 2 runs (72 to 87 atoms): 29 to 48 s each on 16 vCPUs (AMD EPYC).", "searches for saddles and their ends with a learned potential, and not DFT (87 atoms): 24 s on one shared H100.", "rev-vdW-DF2 force constants of an adsorbate by finite differences in our DFT code, 3 runs (87 atoms): 496 to 1,098 s each on 16 vCPUs (AMD EPYC, Intel Xeon)."]}